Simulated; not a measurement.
{"material": "amorphous Nb₂O₅", "defect": "interstitial Li", "method": "These results are calculated by density functional theory, in the hybrid HSE06 unless a key names another functional. The film is modelled by 6 periodic cells, with no surface, which were chosen from 8 for a low energy and a wide gap. First the learned potential PET-MAD-S 1.6 quenched them from the melt at about 60 K/ps, with springs to keep hot anions from pairing. r²SCAN then aged each by keeping whichever of over 100 local disturbances lowered it, and r²SCAN+rVV10 relaxed it to zero stress. Plain r²SCAN then relaxed its atoms once more. Each site is a random hollow of a cell. The film only relaxes about the defect, and isn't melted or annealed with it, so an impurity that was there during growth may be bonded otherwise. The search can move the defect by a bond or more, and to another place at each charge. Our plane-wave PAW DFT code relaxed each charge at fixed volume and spin, first in r²SCAN (500 eV) from distorted starts and from the neighbouring charges' structures, and then in HSE06 (450 eV) from the best of those, at Γ. Spin–orbit coupling and zero-point motion are left out. Charged cells have Kumagai and Oba's correction, and vertical levels that of Gake et al., both in our own code, with the film's dielectric constants from perturbation theory in r²SCAN, at Γ in one to three of its cells.", "known_error": "In our tests, mostly on vacancies, H and main-group guests in oxides and nitrides, a site's thermodynamic level in HSE06 moved by 0.05 eV in VASP at the same structures (root mean square), by 0.2 in a cell four times as large, and by 0.2 with 60% more starts, which moved a mean of six sites by 0.1. Most hardly moved, and a few by 1 eV or more. Those starts moved HSE06's vertical levels by 0.4 eV, and formation energies in both HSE06 and r²SCAN by 0.2, apart from two sites in Si₃N₄. Where we compared them, HSE06's gaps of such cells lay from about 1.5 eV under measured ones (SiO₂ and AlN) to about 1 over (Nb₂O₅), so whether a level near an edge is in a real film's gap isn't settled.", "check_against_measurements": "In HSE06, eleven vertical levels in amorphous oxides were 0.9 eV from measured absorption, photoemission and detrapping energies (root mean square), which misses our bar of 0.6, though an absorption also has the attraction that these leave out. The error in a change was 1.2 eV, against 2.1 for predicting none. HSE06's thermodynamic levels in two silicate glasses failed against redox potentials in melts: under 80% of pairs were in order, and changes were worse than predicting none. A melt compensates each charge and these cells don't, and the errors follow the defect's charge, by about 1 eV for each unit.", "warnings": ["Some of these results are doubtful; see the notes after them."], "definitions": "A level is the Fermi level at which two relaxed charges are equal in energy, whatever barrier lies between them. A vertical level keeps the atoms of its first charge, and has no attraction between electron and hole. Each method's edges are its own highest filled and lowest empty levels of the same cell with nothing added. They can be tail states, and they and the film's own traps can lie on the miscoordinated atoms that a fast quench leaves. U is the level at which a charge gains an electron less that at which it loses one. It is given only at sites where every carrier is on or beside the defect, and the spin on the Li changes in both steps with no bond between anions made or broken, so its mean needn't be the difference of the mean levels. A carrier counts as spread if under about half of it lies in a sphere of 15 atoms' volume. So small a cell can't hold a shallow, hydrogen-like state. A state with no unpaired electron is spin-restricted. Each method has its own state of each charge, which is the lowest that it found, except that one with a spread carrier has to be 0.7 eV lower to count, and one with a carrier trapped elsewhere 0.5 eV. Charges that weren't tried can be lower, as the film itself can trap further carriers. A bond is any contact within 0.45 Å of the covalent radii's sum that no third atom bridges at over 80°. Formation energies have the Fermi level at the method's own valence edge, and exchange atoms with bcc Li. They leave out what the glass itself gained, where undoing the defect shows a gain. If the Li held all the change, its formal valence would be the charge. An atom's spin or share is that in its Voronoi cell.", "charges_tried": ["+1", "0"], "site": "6 of 6", "place_angstrom": [3.45, 4.38, 5.38], "the_host_cells_atoms_by_number_of_bonds_in_r2scan": {"Nb": {"5": 9, "6": 20, "7": 1}, "O": {"2": 53, "3": 22}}, "structure_before_relaxing_made_from_the_r2scan_host": {"lattice_angstrom": [[11.808, 0.078, 0.172], [0.081, 12.061, 0.189], [0.17, 0.193, 11.564]], "positions_angstrom": {"Nb1": [1.4, 2.1, 8.36], "Nb2": [10.5, 6.53, 1.92], "Nb3": [9.65, 1.28, 10.69], "Nb4": [4.35, 5.59, 1.29], "Nb5": [10.53, -0.18, 7.41], "Nb6": [2.66, 8.62, 11.53], "Nb7": [7.25, 11.59, 5.54], "Nb8": [3.78, 3.42, 11.04], "Nb9": [8.13, 6.07, 8.19], "Nb10": [0.38, 10.86, 0.09], "Nb11": [7.42, 11.78, 2.17], "Nb12": [10.66, 3.67, 7.76], "Nb13": [3.9, 12.07, 6.89], "Nb14": [3.47, 6.8, 9.14], "Nb15": [1.7, 10.19, 8.16], "Nb16": [0.68, 6.82, 7.58], "Nb17": [5.21, 10.24, 10.02], "Nb18": [7.76, 9.81, 8.14], "Nb19": [9.31, 5.23, 4.68], "Nb20": [3.85, 11.84, 0.8], "Nb21": [2.68, 10.87, 4.25], "Nb22": [6.18, 6.66, 3.49], "Nb23": [5.4, 8.5, 6.5], "Nb24": [10.26, 8.27, 10.38], "Nb25": [0.39, 8.08, 4.06], "Nb26": [10.78, 11.49, 3.69], "Nb27": [6.91, 3.83, 10.69], "Nb28": [8.99, 3.09, 1.9], "Nb29": [7.23, 8.33, 1.03], "Nb30": [9.76, 2.01, 5.07], "O31": [9.65, 0.31, 9.01], "O32": [8.76, 11.16, 7.08], "O33": [6.53, 8.37, 2.99], "O34": [4.56, 5.55, 3.13], "O35": [7.86, 4.0, 0.78], "O36": [9.3, 9.25, 8.92], "O37": [8.95, 4.15, 8.1], "O38": [3.13, 1.52, 7.48], "O39": [3.54, 11.09, 2.6], "O40": [8.52, 8.05, 11.17], "O41": [2.12, 8.45, 7.82], "O42": [8.92, 11.32, 3.78], "O43": [4.06, 8.52, 9.94], "O44": [11.63, 10.32, 7.73], "O45": [5.38, 2.93, 10.02], "O46": [1.07, 11.57, 3.88], "O47": [8.59, 12.14, 0.4], "O48": [10.52, 1.47, 3.41], "O49": [10.65, 0.1, 5.48], "O50": [1.2, 9.24, 1.0], "O51": [8.76, 3.35, 3.97], "O52": [7.39, 7.77, 7.79], "O53": [10.42, 3.85, 5.63], "O54": [1.55, 10.18, 10.07], "O55": [5.68, 9.51, 8.2], "O56": [1.85, -0.2, 0.31], "O57": [0.6, 7.28, 5.76], "O58": [7.88, 1.55, 2.22], "O59": [11.63, 7.89, 9.05], "O60": [11.06, 9.59, 4.28], "O61": [0.93, 3.16, 7.03], "O62": [9.0, 7.5, 2.02], "O63": [0.61, 0.41, 8.04], "O64": [2.15, 5.81, 8.1], "O65": [5.83, 7.07, 5.28], "O66": [11.31, 5.48, 7.65], "O67": [4.27, 9.58, 5.63], "O68": [11.33, 2.8, 9.3], "O69": [7.06, 9.7, 6.09], "O70": [6.43, 11.58, 3.91], "O71": [2.22, 11.02, 6.42], "O72": [6.16, 9.24, 11.4], "O73": [7.09, 10.8, 9.58], "O74": [10.04, 2.34, 0.6], "O75": [3.72, 12.33, 5.03], "O76": [10.76, 6.7, 0.09], "O77": [7.69, 5.64, 3.65], "O78": [3.58, 10.91, 8.48], "O79": [8.21, 2.59, 10.23], "O80": [10.92, 9.77, 11.18], "O81": [10.13, 4.73, 2.36], "O82": [9.44, 6.61, 9.2], "O83": [2.89, 4.44, 0.81], "O84": [3.63, 1.73, 0.57], "O85": [8.56, 5.84, 6.23], "O86": [6.29, 6.77, 12.87], "O87": [10.43, 6.61, 4.22], "O88": [5.85, 12.08, 6.72], "O89": [8.09, 1.23, 5.4], "O90": [7.86, 10.03, 1.57], "O91": [5.8, 11.97, 1.4], "O92": [12.19, 7.25, 2.57], "O93": [4.55, 7.18, 7.61], "O94": [3.89, 10.16, 11.7], "O95": [3.44, 7.24, 1.1], "O96": [5.35, 4.08, 0.52], "O97": [11.53, 12.59, 11.05], "O98": [1.99, 9.0, 4.07], "O99": [11.13, 11.21, 1.91], "O100": [4.16, 5.46, 10.14], "O101": [2.41, 2.93, 9.84], "O102": [6.97, 5.29, 9.54], "O103": [1.99, 7.28, 10.41], "O104": [4.86, 12.02, 10.57], "O105": [10.28, 1.85, 7.01], "Li106": [3.45, 4.38, 5.38]}}, "gap_in_hse06_ev": 4.32, "gap_in_r2scan_ev": 3.23, "levels": [{"charges": "+1/0", "above_valence_edge_in_hse06_ev": 3.73, "below_conduction_edge_in_hse06_ev": 0.59, "above_valence_edge_in_r2scan_ev": 3.04, "notes_on_hse06": ["Here a carrier lies mainly on the film's atoms beyond the defect's first neighbours at charge 0, in a trap that the film has anyway or that the defect made."]}], "states_in_hse06": [{"charge": "+1", "unpaired_electrons": 0, "lowest_of_the_charges_tried_at_fermi_levels": "below 3.73 eV", "formation_energy_in_r2scan_ev": -4.43, "correction_included_in_hse06_ev": 0.11, "bonds_of_the_added_Li": "O at 1.87, O at 2.00, O at 2.18 Å", "unpaired_electrons_tried_in_either_method": [0], "starts": {"HSE06": 2, "r²SCAN": 8}, "largest_force_ev_per_angstrom": 0.014, "relaxed_positions_of_atoms_that_moved_over_0.15_angstrom": {"Nb19": [9.09, 5.19, 4.79], "Nb21": [2.63, 11.03, 4.23], "Nb22": [6.0, 6.64, 3.5], "Nb25": [0.45, 8.24, 4.08], "O33": [6.54, 8.3, 3.13], "O34": [4.35, 5.53, 3.1], "O37": [9.07, 4.21, 8.24], "O40": [8.55, 8.18, 11.25], "O46": [1.06, 11.75, 3.86], "O57": [0.46, 7.39, 5.75], "O62": [8.84, 7.29, 2.03], "O64": [2.3, 5.97, 7.77], "O65": [5.29, 7.06, 5.22], "O67": [4.36, 9.71, 5.77], "O68": [11.49, 2.86, 9.24], "O76": [10.79, 6.84, 0.2], "O77": [7.42, 5.55, 3.86], "O81": [10.16, 4.65, 2.12], "O85": [8.43, 5.8, 6.37], "O86": [6.16, 6.79, 12.99], "O87": [10.19, 6.47, 4.19], "O92": [12.08, 7.26, 2.73], "O95": [3.31, 7.18, 0.98], "O103": [1.97, 7.27, 10.25], "Li106": [3.88, 6.11, 6.27]}}, {"charge": "0", "unpaired_electrons": 1, "carriers": "some trapped elsewhere in the film", "lowest_of_the_charges_tried_at_fermi_levels": "above 3.73 eV", "formation_energy_in_r2scan_ev": -1.39, "bonds_of_the_added_Li": "O at 1.89, O at 2.00, O at 2.02 Å", "atoms_with_most_spin": [{"atom": "Nb7", "spin": 0.68, "from_the_added_atom_angstrom": 6.6, "bonds": "O at 1.81, O at 2.02, O at 2.03, O at 2.13, O at 2.16, O at 2.21 Å"}], "other_minima": [{"uncorrected_energy_over_this_in_hse06_ev": 0.1, "unpaired_electrons": 1}], "unpaired_electrons_tried_in_either_method": [1], "starts": {"HSE06": 3, "r²SCAN": 14}, "largest_force_ev_per_angstrom": 0.016, "relaxed_positions_of_atoms_that_moved_over_0.15_angstrom": {"Nb1": [2.19, 2.07, 8.2], "Nb2": [10.47, 6.62, 2.05], "Nb4": [4.25, 5.58, 1.15], "Nb5": [10.3, -0.12, 7.38], "Nb6": [2.5, 8.57, 11.24], "Nb7": [7.51, 11.51, 5.29], "Nb8": [3.9, 3.21, 11.24], "Nb11": [7.39, 11.85, 2.03], "Nb12": [10.88, 3.63, 7.97], "Nb13": [4.22, 11.93, 6.68], "Nb14": [3.74, 6.72, 9.07], "Nb15": [1.85, 10.4, 8.11], "Nb16": [0.86, 6.88, 7.86], "Nb20": [3.76, 11.58, 0.85], "Nb22": [6.06, 6.61, 3.4], "Nb23": [5.57, 8.52, 6.39], "Nb25": [0.27, 8.09, 4.34], "O31": [9.56, 0.43, 9.0], "O32": [8.8, 11.01, 7.01], "O34": [4.39, 5.59, 2.99], "O37": [9.15, 4.27, 8.08], "O38": [3.69, 1.59, 7.16], "O39": [3.55, 10.84, 2.61], "O41": [2.03, 8.68, 7.67], "O44": [11.71, 10.77, 7.94], "O45": [5.46, 2.82, 10.15], "O50": [1.1, 9.01, 0.82], "O52": [7.55, 7.74, 7.79], "O55": [5.73, 9.37, 8.15], "O56": [1.83, -0.37, 0.35], "O57": [0.41, 7.23, 6.05], "O59": [11.57, 8.03, 9.08], "O60": [11.05, 9.65, 4.46], "O61": [1.03, 3.06, 7.24], "O63": [1.44, 0.5, 8.49], "O64": [2.57, 5.95, 7.71], "O65": [5.32, 7.03, 5.12], "O66": [11.7, 5.4, 8.19], "O67": [4.37, 9.69, 5.75], "O68": [10.93, 2.81, 9.54], "O69": [7.15, 9.53, 5.99], "O75": [3.88, 12.2, 4.87], "O76": [10.82, 6.85, 0.23], "O77": [7.52, 5.59, 3.75], "O78": [3.75, 10.93, 8.37], "O83": [2.88, 4.28, 0.84], "O84": [3.59, 1.51, 0.67], "O85": [8.4, 5.78, 6.25], "O87": [10.31, 6.62, 4.34], "O88": [6.04, 11.91, 6.62], "O89": [8.26, 1.26, 5.46], "O92": [12.11, 7.35, 2.83], "O93": [4.89, 7.01, 7.59], "O94": [3.8, 9.96, 11.67], "O95": [3.22, 7.09, 0.77], "O98": [1.92, 8.95, 4.34], "O100": [4.32, 5.52, 10.28], "O101": [2.68, 2.95, 9.81], "O103": [1.98, 7.18, 9.9], "O104": [4.78, 11.86, 10.61], "O105": [10.47, 1.85, 7.04], "Li106": [3.93, 6.09, 6.24]}}], "notes_on_the_results": {"warnings": ["A later check found that this learned potential's quench tends to leave Nb₂O₅ too open. We haven't tested how that affects the defects."]}}